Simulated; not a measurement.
{"formula": "Na2Tl2Se3", "space_group": "C2/m", "property": "refractive index and optical absorption", "method": {"name": "r²SCAN+rVV10 by independent particles, moved to HSE06's gap, without excitons, local fields, phonons or spin–orbit coupling", "program": "dft", "known_error": "In our tests on 54 crystals with direct gaps over 1.2 eV, it missed the refractive index measured below the gap by 3% on average, while Abbe numbers were about a quarter too high, and absorption near the edge was often only half the measured."}, "notes": ["If p, d or f levels of Tl form a band edge, spin–orbit coupling mixes them, which can shrink the spread between polarisations.", "Coordinates of k are in the reciprocal axes of the conventional cell.", "The remaining notes are on the crystal's structure and ground state.", "Without spin–orbit coupling, a narrow gap in r²SCAN+rVV10 of a compound of Sb, Te, Hg or Tl can be too wide as well as too narrow."], "values": {"refractive_index_at_long_wavelengths": 3.32, "electronic_permittivity": 12.6, "refractive_index_at_589_nm": 2.1, "refractive_index_at_589_nm_by_polarisation": {"at 52° from c": 0.84, "at 36° from a": 2.67, "along b": 2.78}, "birefringence_at_long_wavelengths": 2.686, "birefringence_at_589_nm": 1.943, "abbe_number": null, "onset_of_direct_absorption_at_1_per_μm_eV": 0.98, "onset_above_band_gap_eV": 0.23, "onset_of_direct_absorption_at_10_per_μm_eV": 1.33, "direct_absorption_at_589_nm_per_μm": null, "efficiency_of_an_ideal_solar_cell_0.5_μm_thick_by_direct_absorption_percent": 21.0}, "structure": {"cell": {"a": 14.38, "b": 4.198, "c": 7.338, "beta": 105.79}, "sites": [["Na", "4i", 0.3791, 0, 0.1065], ["Tl", "4i", 0.1495, 0, 0.3296], ["Se", "2a", 0, 0, 0], ["Se", "4i", 0.2199, 0, 0.7273]], "relaxed_in": "r²SCAN+rVV10", "starting_structure": "a calculated one from the Alexandria database"}, "ground_state": {"method": "r²SCAN+rVV10", "program": "dft", "energy_above_hull_meV_per_atom": 72, "magnetic_order": "none"}, "notes_on_the_results": {"notes": ["Every transition is moved up by 0.22 eV, which makes the least direct gap 0.97 eV, as in HSE06. The band gap in HSE06 is 0.75 eV, and without phonons nothing is absorbed between the two.", "The transition across r²SCAN+rVV10's least direct gap, at a point near k = (0.43, 0, 0.14), is allowed: its Kane energy 2|p|²/m is 2.44 eV, as a mean over polarisations.", "Some polarisation reaches 1 per μm at 0.97 eV, and at 1.64 eV all of them do, a spread of 0.68 eV. The first polarisation lies at 51° from c and the last along b, 90° apart.", "Up to 8 eV, the mean ε₂, smoothed by 0.1 eV, has peaks of 25 at 1.8 eV, 4.6 at 2.7 eV and 6.4 at 5.4 eV.", "Light of 589 nm lies above the direct gap, so the index there is the real part of a complex one, which we haven't tested and which can change fast with the wavelength. The mean index doesn't rise from 656 nm to 486, where it is 3.41 and 2.03, so it has no Abbe number.", "The mean indices, the absorption, its onsets and the efficiency are from n and k averaged over the three principal polarisations, whose permittivities are the eigenvalues of the complex tensor. The electronic permittivity is the mean of those eigenvalues in the static limit, and so needn't be the mean index squared. At 589 nm the three polarisations have indices of 0.84, 2.67 and 2.78, and coefficients 4πk/λ of 133, 6.2 and 6.6 per μm. The onsets that are given for single polarisations are for linear ones, which needn't be these. Where the polarisations differ much, a real film or powder can be far from their mean, depending on its grains' size and orientation. For the first polarisation, ε₁ is negative, and a flat face would reflect 92% of the light, so the coefficient says how fast light dies away inside the crystal, and not how much of a beam is absorbed. No mean absorption is given at that wavelength, since at least one polarisation both absorbs and has a negative ε₁, with a reflectance of over 90%, so its coefficient is no fair measure of its absorption. Strong transitions at lower photon energies push at least one polarisation's ε₁ near or below zero there. Local fields and those transitions' lifetimes would move and weaken that resonance, so the values at this wavelength are only rough.", "Sunlight (AM1.5G) offers 57.8 mA/cm² above the band gap of 0.75 eV, of which a film 500 nm thick on a mirror, with no reflection at its front, absorbs 49.1 by direct transitions. With only the radiative loss of a perfect absorber with that gap, a film's efficiency would be 21.0%.", "The onsets share the error of HSE06's gap. In our tests on 27 semiconductors to which it gave under 1 eV, HSE06 missed the measured gap by 0.2 eV on average.", "The remaining notes are on the crystal's structure and ground state.", "Another structure of this formula, one built by analogy with a form of Na₂Ga₂Se₃, in space group C2/m too but with its atoms arranged differently, lies 23 meV per atom below the crystal."]}, "run_times": {"this_property": ["HSE06 single point with band energies (7 atoms, 80 k-points, bands at 8 k-points): 19 s on 16 vCPUs (AMD EPYC).", "r²SCAN+rVV10 single point with independent-particle optics (7 atoms, 160 k-points, 80-point k-mesh for the optics, 84 bands, k·p interpolation between the k-points): 49 s on 4 vCPUs (Intel Xeon).", "r²SCAN+rVV10 single point with independent-particle optics (7 atoms, 160 k-points, 1 k-point for the optics, 12 empty bands): 38 s on 4 vCPUs (Intel Xeon).", "Together these used 11 vCPU-minutes."]}}